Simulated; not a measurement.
{"formula": "Sr2Nb5O9", "space_group": "P4/mmm", "property": "shifts of the vibrations at Γ with pressure", "method": {"name": "harmonic modes at Γ, from force constants by perturbation theory in r²SCAN, in cells with 2% less and more volume, with the shape and atoms relaxed", "program": "The DFT code, with our own scripts for the modes and their slopes", "known_error": "In our only test on a metal, Sb, the slope was nearly twice the measured one, while in 14 insulators without moments, half of 62 measured slopes, all under 10 cm⁻¹ per GPa, were met within 0.4."}, "notes": ["A Grüneisen parameter is −d ln ν/d ln V, and a slope is that times the frequency over the bulk modulus, both at zero pressure and 0 K.", "In our tests, two codes' Grüneisen parameters differed by up to 0.15 for lines above 170 cm⁻¹, and mostly by up to 0.4 for those from 90 to 150, and none under 90 was compared. For a line near 90 cm⁻¹ that pressure softens fast, they were −5.9 and −4.4.", "The k-points can move a metal's low modes far: in our tests a denser mesh raised one by half in one metal, and made a large imaginary one real in another."], "caution": "Some of these results are doubtful; see the notes after them.", "structure": {"cell": {"a": 4.15, "c": 12.038}, "sites": [["Sr", "2g", 0, 0, 0.1697], ["Nb", "1c", 0.5, 0.5, 0], ["Nb", "2e", 0, 0.5, 0.5], ["Nb", "2h", 0.5, 0.5, 0.3353], ["O", "1b", 0, 0, 0.5], ["O", "2f", 0, 0.5, 0], ["O", "2h", 0.5, 0.5, 0.1612], ["O", "4i", 0, 0.5, 0.3226]], "relaxed_in": "r²SCAN", "starting_structure": "a measured one from the Crystallography Open Database"}, "values": {"highest_mode_slope_cm-1_per_GPa": 8.0, "highest_mode_gruneisen_parameter": 2.24, "least_gruneisen_parameter_of_modes_from_50_cm-1": -0.87, "modes": [{"frequency_cm-1": 67, "symmetry": "Eu", "allowed_in": "infrared", "gruneisen_parameter": 5.7, "slope_cm-1_per_GPa": 2.0, "kinetic_energy_and_motion": "Sr 57%, Nb 33%"}, {"frequency_cm-1": 67, "symmetry": "Eg", "allowed_in": "Raman", "gruneisen_parameter": 5.7, "slope_cm-1_per_GPa": 2.0, "kinetic_energy_and_motion": "Sr 98%"}, {"frequency_cm-1": 85, "symmetry": "Eu", "allowed_in": "infrared", "gruneisen_parameter": 3.8, "slope_cm-1_per_GPa": 1.6, "kinetic_energy_and_motion": "Nb 55%, O 29%, Sr 16%"}, {"frequency_cm-1": 100, "symmetry": "A2u", "allowed_in": "infrared", "gruneisen_parameter": 4.5, "slope_cm-1_per_GPa": 2.3, "kinetic_energy_and_motion": "Sr 77%"}, {"frequency_cm-1": 119, "symmetry": "A1g", "allowed_in": "Raman", "gruneisen_parameter": 2.5, "slope_cm-1_per_GPa": 1.5, "kinetic_energy_and_motion": "Sr 99%"}, {"frequency_cm-1": 153, "symmetry": "Eg", "allowed_in": "Raman", "gruneisen_parameter": 0.9, "slope_cm-1_per_GPa": 0.7, "kinetic_energy_and_motion": "Nb 72%, O 27%"}, {"frequency_cm-1": 160, "symmetry": "Eu", "allowed_in": "infrared", "gruneisen_parameter": 1.7, "slope_cm-1_per_GPa": 1.4, "kinetic_energy_and_motion": "Nb 62%, O 36%"}, {"frequency_cm-1": 175, "symmetry": "A2u", "allowed_in": "infrared", "gruneisen_parameter": 2.5, "slope_cm-1_per_GPa": 2.2, "kinetic_energy_and_motion": "Nb 68%, O 32%"}, {"frequency_cm-1": 198, "symmetry": "B2u", "allowed_in": "neither Raman nor infrared", "gruneisen_parameter": 0.62, "slope_cm-1_per_GPa": 0.6, "kinetic_energy_and_motion": "Nb 90%"}, {"frequency_cm-1": 199, "symmetry": "Eu", "allowed_in": "infrared", "gruneisen_parameter": 1.48, "slope_cm-1_per_GPa": 1.5, "kinetic_energy_and_motion": "Nb 90%"}, {"frequency_cm-1": 241, "symmetry": "Eu", "allowed_in": "infrared", "gruneisen_parameter": 1.69, "slope_cm-1_per_GPa": 2.1, "kinetic_energy_and_motion": "Nb 50%, O 49%"}, {"frequency_cm-1": 242, "symmetry": "A1g", "allowed_in": "Raman", "gruneisen_parameter": 1.74, "slope_cm-1_per_GPa": 2.1, "kinetic_energy_and_motion": "Nb 93%"}, {"frequency_cm-1": 260, "symmetry": "A2u", "allowed_in": "infrared", "gruneisen_parameter": 1.26, "slope_cm-1_per_GPa": 1.7, "kinetic_energy_and_motion": "Nb 86%"}, {"frequency_cm-1": 272, "symmetry": "Eg", "allowed_in": "Raman", "gruneisen_parameter": 0.23, "slope_cm-1_per_GPa": 0.3, "kinetic_energy_and_motion": "O 95%"}, {"frequency_cm-1": 280, "symmetry": "B2u", "allowed_in": "neither Raman nor infrared", "gruneisen_parameter": 0.63, "slope_cm-1_per_GPa": 0.9, "kinetic_energy_and_motion": "O 99%"}, {"frequency_cm-1": 297, "symmetry": "A2u", "allowed_in": "infrared", "gruneisen_parameter": -0.87, "slope_cm-1_per_GPa": -1.3, "kinetic_energy_and_motion": "O 89%"}, {"frequency_cm-1": 307, "symmetry": "Eu", "allowed_in": "infrared", "gruneisen_parameter": 1.34, "slope_cm-1_per_GPa": 2.1, "kinetic_energy_and_motion": "O 81%, Nb 19%"}, {"frequency_cm-1": 316, "symmetry": "Eg", "allowed_in": "Raman", "gruneisen_parameter": 0.4, "slope_cm-1_per_GPa": 0.7, "kinetic_energy_and_motion": "O 84%, Nb 16%"}, {"frequency_cm-1": 318, "symmetry": "Eu", "allowed_in": "infrared", "gruneisen_parameter": 0.42, "slope_cm-1_per_GPa": 0.7, "kinetic_energy_and_motion": "O 83%, Nb 17%"}, {"frequency_cm-1": 405, "symmetry": "A2u", "allowed_in": "infrared", "gruneisen_parameter": 0.59, "slope_cm-1_per_GPa": 1.2, "kinetic_energy_and_motion": "O 65%, Nb 35%"}, {"frequency_cm-1": 444, "symmetry": "B2u", "allowed_in": "neither Raman nor infrared", "gruneisen_parameter": 1.1, "slope_cm-1_per_GPa": 2.5, "kinetic_energy_and_motion": "O 90%; stretches Nb–O"}, {"frequency_cm-1": 475, "symmetry": "B1g", "allowed_in": "Raman", "gruneisen_parameter": 0.8, "slope_cm-1_per_GPa": 1.9, "kinetic_energy_and_motion": "O 100%; stretches Nb–O"}, {"frequency_cm-1": 490, "symmetry": "Eu", "allowed_in": "infrared", "gruneisen_parameter": 2.26, "slope_cm-1_per_GPa": 5.6, "kinetic_energy_and_motion": "O 99%; stretches Nb–O"}, {"frequency_cm-1": 493, "symmetry": "A2u", "allowed_in": "infrared", "gruneisen_parameter": 1.0, "slope_cm-1_per_GPa": 2.5, "kinetic_energy_and_motion": "O 81%, Nb 19%; stretches Nb–O"}, {"frequency_cm-1": 513, "symmetry": "A1g", "allowed_in": "Raman", "gruneisen_parameter": 0.57, "slope_cm-1_per_GPa": 1.5, "kinetic_energy_and_motion": "O 94%; stretches Nb–O"}, {"frequency_cm-1": 539, "symmetry": "Eg", "allowed_in": "Raman", "gruneisen_parameter": 2.29, "slope_cm-1_per_GPa": 6.3, "kinetic_energy_and_motion": "O 94%; stretches Nb–O"}, {"frequency_cm-1": 542, "symmetry": "Eu", "allowed_in": "infrared", "gruneisen_parameter": 2.28, "slope_cm-1_per_GPa": 6.3, "kinetic_energy_and_motion": "O 93%; stretches Nb–O"}, {"frequency_cm-1": 562, "symmetry": "Eu", "allowed_in": "infrared", "gruneisen_parameter": 2.12, "slope_cm-1_per_GPa": 6.1, "kinetic_energy_and_motion": "O 92%; stretches Nb–O"}, {"frequency_cm-1": 645, "symmetry": "A2u", "allowed_in": "infrared", "gruneisen_parameter": 2.48, "slope_cm-1_per_GPa": 8.2, "kinetic_energy_and_motion": "O 90%; stretches Nb–O"}, {"frequency_cm-1": 703, "symmetry": "A1g", "allowed_in": "Raman", "gruneisen_parameter": 2.24, "slope_cm-1_per_GPa": 8.0, "kinetic_energy_and_motion": "O 100%; stretches Nb–O"}], "bulk_modulus_GPa": 196, "percent_change_of_axes_for_1_percent_of_volume": {"a": 0.3, "c": 0.41}}, "ground_state": {"method": "r²SCAN", "program": "dft", "energy_above_hull_meV_per_atom": 17, "magnetic_order": "none"}, "notes_on_the_results": {"notes": ["If it's really a metal, free electrons largely hide the infrared lines.", "Its harmonic spectrum, by frozen waves, has a mode of 32i cm⁻¹ at M, so the crystal may distort at 0 K, and all of this is for the undistorted structure."]}, "run_times": {"this_property": ["r²SCAN relaxation in a fixed cell, 5 runs (16 atoms, 432 k-points): from 9 s (2 steps) to 18 s (4 steps) on 16 vCPUs (AMD EPYC), summing to 66 s.", "r²SCAN DFPT Γ-point phonons with their ground state, 3 runs (16 atoms, 432 k-points): 18 to 21 min each on 16 vCPUs (AMD EPYC), summing to 58 min.", "Together these used 16 vCPU-hours."]}}